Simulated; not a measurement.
{"formula": "Ca3Sb4", "space_group": "Cmcm", "property": "plasma frequency and Fermi velocity", "method": {"name": "r²SCAN+rVV10", "program": "The DFT code and BoltzTraP2 26.3.1", "known_error": "In our tests on 28 metals, its plasma frequencies missed the measured ones by 13% in the median and were mostly too high, most of all in the magnets Fe and FeSn, at 1.7 and 2.6 times the measured."}, "notes": ["BoltzTraP2 interpolated the bands from 1748 irreducible k-points. The sums over the Fermi surface are at 300 K, without spin–orbit coupling. The plasma frequency is Drude's, unscreened. All electrons are taken to have one mean free path λ, which isn't calculated. Correlations that make electrons heavier are left out."], "structure": {"cell": {"a": 4.338, "b": 11.773, "c": 16.071}, "sites": [["Ca", "4c", 0, 0.0765, 0.25], ["Ca", "8f", 0, 0.3416, 0.0964], ["Sb", "4a", 0, 0, 0], ["Sb", "4c", 0, 0.8082, 0.25], ["Sb", "8f", 0, 0.366, 0.6087]], "relaxed_in": "r²SCAN+rVV10", "starting_structure": "a calculated one from the Alexandria database"}, "values": {"plasma_frequency_eV": 1.91, "rms_fermi_velocity_1e5_m_per_s": 3.33, "resistivity_times_mean_free_path_1e-16_ohm_m2": 50.7, "lowest_plasma_frequency_eV": 1.36, "highest_plasma_frequency_eV": 2.29, "resistivity_times_mean_free_path_along_best_axis_1e-16_ohm_m2": 38.8, "resistivity_times_mean_free_path_along_worst_axis_1e-16_ohm_m2": 78.0}, "ground_state": {"method": "r²SCAN+rVV10", "program": "dft", "energy_above_hull_meV_per_atom": 56, "magnetic_order": "none"}, "notes_on_the_results": {"notes": ["The plasma frequency is 2.29 eV along a, 1.97 along c and 1.36 along b, with a root mean square of 1.91. On their own k-mesh, these sums have 0.37 states per eV and atom at the Fermi level.", "The resistivity times λ is 38.8 × 10⁻¹⁶ Ω m² along a, 48.5 along c and 78.0 along b, with a harmonic mean of 50.7."]}, "run_times": {"this_property": ["r²SCAN+rVV10 single point with band energies, 9 runs (14 atoms, 120 k-points): from 8 s (bands at 50 k-points) to 2.9 min (bands at 1,748 k-points) on 16 vCPUs, summing to 9.8 min.", "BoltzTraP2, band interpolation and Boltzmann transport, 5 runs (14 atoms, 8 bands): from 2 s (96 irreducible k-points) to 14 s (1,748 irreducible k-points) on 4 vCPUs (AMD EPYC), summing to 26 s.", "Together these used 2.6 vCPU-hours."]}}